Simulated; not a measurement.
{"formula": "Ni5Si2P3", "space_group": "Pbca", "property": "optical response and colour of a metal", "method": {"name": "r²SCAN", "program": "dft", "known_error": "In our tests on 21 metals, its reflectance near 633 nm missed the measured one by 4 percentage points in the median, but by 19 to 28 in copper, TiN and AuAl₂, and in an earlier test by 38 in VN."}, "notes": ["The spectrum is that of independent particles, without local fields or spin–orbit coupling. The free electrons' damping isn't calculated, but taken as 0.1 eV. The transitions between bands are smeared by 0.1 eV, and their lifetimes, which would smooth peaks and dips, are left out.", "A reflectance is a flat surface's at normal incidence, and the colour is that of its mirror reflection in daylight. They and ε are means over polarisations. The film is free-standing and has that mean ε, and the sunlight is AM1.5G. The sphere is far smaller than the wavelength, and a value for a range is a mean over photon energy.", "The lowest plasmon is taken as the first energy at which ε₁ rises through zero with an ε₂ under 2, or under 5 if that zero is sharp. The strongest peak of energy loss can lie far higher. Over 8 eV ε₁ often grazes zero, so the plasmon can be many eV wide, and another zero could have counted. Its energy hasn't been tested against measurement."], "caution": "The crystal's structure or ground state is in some doubt; see the notes after the results.", "structure": {"cell": {"a": 4.889, "b": 33.978, "c": 5.913}, "sites": [["Ni", "8c", 0.0231, 0.1261, 0.301], ["Ni", "8c", -0.0064, 0.0797, 0.6972], ["Ni", "8c", 0.0169, 0.5202, 0.3053], ["Ni", "8c", -0.0046, 0.6738, 0.8011], ["Ni", "8c", 0.0072, 0.2197, 0.28], ["Si", "8c", 0.1877, 0.1255, 0.9297], ["Si", "8c", 0.2308, 0.2271, 0.9113], ["P", "8c", 0.1749, 0.5233, 0.9422], ["P", "8c", 0.3243, 0.0783, 0.4377], ["P", "8c", 0.1765, 0.674, 0.4353]], "relaxed_in": "r²SCAN", "starting_structure": "a measured one from the Crystallography Open Database"}, "values": {"unscreened_plasma_energy_of_free_electrons_eV": 2.54, "least_unscreened_plasma_energy_over_polarisations_eV": 1.71, "polarisation_of_plasmon_and_onset": "along a", "lowest_plasmon_eV": 20.81, "interband_onset_eV": null, "reflectance_percent": {"450 nm": 49, "550 nm": 53, "633 nm": 55, "650 nm": 55}, "permittivity_at_633_nm": {"ε1": 0.2, "ε2": 22}, "interband_ε2": {"0.5 eV": 63, "0.75 eV": 46, "1 eV": 40, "1.25 eV": 31, "1.5 eV": 28, "2 eV": 21, "3 eV": 14, "5 eV": 12}, "colour_CIELAB": {"L*": 78, "a*": 0, "b*": 4, "C*": 4}, "sunlight_absorbed_by_an_opaque_piece_percent": 44, "daylight_through_a_10_nm_film_percent": 24, "width_of_hyperbolic_range_eV": 0.0, "absorption_of_a_small_sphere_in_water_um2_per_um3": {"400 to 700 nm": 14, "700 to 1350 nm": 4.8}, "mean_interband_ε2_from_800_to_2500_nm": 40}, "ground_state": {"method": "r²SCAN", "program": "dft", "energy_above_hull_meV_per_atom": 32, "magnetic_order": "none"}, "notes_on_the_results": {"notes": ["The free electrons' plasma energy is 2.54 eV (3.3 along a, 1.7 along b and 2.4 along c). The plasmon is given for light polarised along a, where the crystal conducts best. That polarisation's ε₁ first rises through zero at 1.06 eV, but with an ε₂ of 20 that is too damped to count as a plasmon. The lowest zero that is sharp, or has little loss, is the plasmon at 20.81 eV.", "For light polarised along a, the ε₂ of the transitions between bands is already over 1 at 0.3 eV, the lowest energy that is looked at, so no onset is given. A clear window, in which it stays under 1 just above the plasmon, is looked for only where the plasmon lies under 5 eV.", "At 633 nm, by axis, ε is 7.7 + 17i along a, −6.8 + 24i along b and −0.25 + 24i along c. Depending on the polarisation, it reflects 46% along a, 62% along b and 57% along c, a contrast of 17 points by the unrounded values.", "The absorption of a small sphere of it in water has no strong, clear peak between 0.5 and 5 eV, but rises to 42 μm² per μm³ by 5 eV. The sphere's plasmon needs ε₁ near −3.5 and a small ε₂.", "From 0.44 eV to 3.55 eV, ε₁ is negative for one polarisation and positive for another, and that is the widest of several such stretches. But to count as hyperbolic it has to be larger in size than ε₂ in both, and no such range is 0.05 eV wide. Within that stretch it comes nearest at 2.16 eV, where ε is 7.2 + 17i along a, −5.6 + 19i along b and −1.6 + 22i along c.", "The remaining notes are on the crystal's structure and ground state.", "The crystal's relaxation moved far from the starting structure."]}, "run_times": {"this_property": ["r²SCAN single point with independent-particle optics (80 atoms, 70 k-points, 967 bands, k·p interpolation between the k-points): 13 min on 16 vCPUs (Intel Xeon)."]}}